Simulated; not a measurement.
{"formula": "BaSnO3", "space_group": "Pm-3m", "property": "core-level binding energy in X-ray photoemission", "of": {"line": "Sn 3d5/2"}, "method": {"name": "HSE06 without the valence electrons' spin–orbit coupling, with a core electron taken out of one atom in a supercell of 80 atoms, and the valence electrons relaxed (ΔSCF)", "program": "dft", "known_error": "In our tests without moments, this calculation in HSE06 put 15 measured lines of elements past Ti too low by 0.4 to 2.8 eV, so only differences between one element's crystals should be set against measurements."}, "notes": ["The hole leaves the supercell charged. The DFT code adds 0.46 eV for its periodic images, with the electrons' permittivity of 4.3 that it gives in r²SCAN.", "Counted from the valence band's top, an energy tells as much of that top as of the atom's charge, and a spectrum that is counted from the Fermi level would lie higher.", "The energies are the calculation's own, with no measured line to set their scale. In the supercell, the DFT code's search for a lower state of the electrons was off. Satellites, vibrations and surfaces are left out.", "The remaining notes are on the crystal's structure and ground state.", "The gap of an oxide of Zn, Cd, In or tetravalent Sn in r²SCAN is often half the real one."], "values": {"binding_energy_from_the_valence_band_top_eV": 481.0, "counted_from": "the valence band's top"}, "structure": {"cell": {"a": 4.131}, "sites": [["Ba", "1a", 0, 0, 0], ["Sn", "1b", 0.5, 0.5, 0.5], ["O", "3c", 0, 0.5, 0.5]], "relaxed_in": "r²SCAN", "starting_structure": "a measured one from the Crystallography Open Database"}, "ground_state": {"method": "r²SCAN", "program": "dft", "energy_above_hull_meV_per_atom": 0, "magnetic_order": "none"}, "notes_on_the_results": {"notes": ["The same calculation in plain r²SCAN gives 484.23 eV. Part of that difference is the core's own, and alike in all of the element's crystals."]}, "run_times": {"this_property": ["HSE06 single point (5 atoms, 128 k-points): 7 s on 16 vCPUs (AMD EPYC).", "r²SCAN DFPT permittivity and Born charges with their ground state (5 atoms, 256 k-points, 256-point k-mesh for the density and further k-points of its own for the field's response): 13 s on 4 vCPUs (AMD EPYC).", "pydefect, image-charge correction: 2 s on 4 vCPUs (AMD EPYC).", "HSE06 ΔSCF core-level binding energy from a ground state and a spin-polarised core-hole run (80 atoms, 2×2×2 k-mesh): 14 min on 32 vCPUs (AMD EPYC).", "r²SCAN single point (5 atoms, 128 k-points): 3 s on 4 vCPUs (AMD EPYC).", "r²SCAN ΔSCF core-level binding energy from a ground state and a spin-polarised core-hole run (80 atoms, 2×2×2 k-mesh): 48 s on 16 vCPUs (AMD EPYC).", "Together these used 7.6 vCPU-hours."]}}